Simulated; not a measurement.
{"formula": "ScNi4Sn", "space_group": "F-43m", "property": "Bader charges", "method": {"name": "r²SCAN, with Bader's analysis of the density", "program": "our DFT code", "known_error": "In our tests on over 100 crystals, our DFT code's and VASP's mean charges of an element differed by 0.01 e in the median, and by about 0.3 e at most, in perchlorates, where our DFT code's match a calculation with all the electrons."}, "notes": ["A Bader charge is not an oxidation state: in a salt it's usually smaller, and in an alloy it also counts how the atoms share the space.", "Our own script averages the atoms' charges, and gives any maximum of the density on a bond between two like atoms of a non-metal or metalloid to those atoms.", "Electrons between the atoms, as in an electride, count as an atom's unless the density has a maximum there.", "The values leave out spin–orbit coupling."], "structure": {"cell": {"a": 6.837}, "sites": [["Sc", "4a", 0, 0, 0], ["Ni", "16e", 0.625, 0.625, 0.625], ["Sn", "4c", 0.25, 0.25, 0.25]], "relaxed_in": "r²SCAN", "starting_structure": "a measured one from the Crystallography Open Database"}, "values": {"mean_charges_e": {"Sc": 1.56, "Ni": -0.43, "Sn": 0.16}, "mean_basin_volumes_Å3": {"Sc": 10.1, "Ni": 12.8, "Sn": 18.5}}, "ground_state": {"method": "r²SCAN", "program": "our DFT code", "energy_above_hull_meV_per_atom": 0, "magnetic_order": "none"}, "run_times": {"this_property": ["Our DFT code, r²SCAN single point with Bader charges (6 atoms, 10×10×10 k-mesh): 7 s on 4 vCPUs (AMD EPYC)."]}}